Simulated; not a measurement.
{"formula": "Pt5Cu6", "space_group": "P1", "property": "Bader charges", "method": {"name": "r²SCAN, with Bader's analysis of the density", "program": "our DFT code", "known_error": "In our tests on over 100 crystals, our DFT code's and VASP's mean charges of an element differed by 0.01 e in the median, and by about 0.3 e at most, in perchlorates, where our DFT code's match a calculation with all the electrons."}, "notes": ["Sites are numbered by element in the order of the structure's list, and are given only where an element's atoms differ by 0.05 e or more.", "A Bader charge is not an oxidation state: in a salt it's usually smaller, and in an alloy it also counts how the atoms share the space.", "Our own script averages the atoms' charges, and gives any maximum of the density on a bond between two like atoms of a non-metal or metalloid to those atoms.", "Electrons between the atoms, as in an electride, count as an atom's unless the density has a maximum there.", "The values leave out spin–orbit coupling."], "structure": {"cell": {"a": 4.574, "b": 5.981, "c": 6.02, "alpha": 107.78, "beta": 105.02, "gamma": 97.76}, "sites": [["Pt", "1a", 0, 0, 0], ["Pt", "1a", 0.0846, 0.8249, 0.3728], ["Pt", "1a", 0.2822, 0.4745, 0.0945], ["Pt", "1a", 0.379, 0.2951, 0.4688], ["Pt", "1a", 0.4662, 0.1043, 0.8255], ["Cu", "1a", 0.1835, 0.6458, 0.7309], ["Cu", "1a", 0.5517, 0.9223, 0.19], ["Cu", "1a", 0.641, 0.7377, 0.5524], ["Cu", "1a", 0.7334, 0.5591, 0.9137], ["Cu", "1a", 0.8271, 0.3758, 0.2829], ["Cu", "1a", 0.9155, 0.197, 0.6428]], "relaxed_in": "r²SCAN", "starting_structure": "a calculated one from the Alexandria database"}, "values": {"mean_charges_e": {"Pt": -0.39, "Cu": 0.33}, "charges_of_unlike_sites_e": {"Pt1": -0.35, "Pt2": -0.42, "Pt3": -0.41, "Pt4": -0.44, "Pt5": -0.33, "Cu1": 0.29, "Cu2": 0.34, "Cu3": 0.32, "Cu4": 0.33, "Cu5": 0.34, "Cu6": 0.33}, "mean_basin_volumes_Å3": {"Pt": 16.7, "Cu": 10.6}}, "ground_state": {"method": "r²SCAN", "program": "our DFT code", "energy_above_hull_meV_per_atom": 45, "magnetic_order": "none"}, "run_times": {"this_property": ["Our DFT code, r²SCAN single point with Bader charges (11 atoms, 616 k-points): 72 s on 16 vCPUs (AMD EPYC)."]}}